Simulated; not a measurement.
{"formula": "Ba5Sr6Ca", "space_group": "Immm", "property": "electric field gradients and quadrupole couplings", "method": {"name": "r²SCAN", "program": "dft", "known_error": "In our tests on 74 crystals, none a known magnet or with a U, 83 quadrupole couplings lay typically 10% from the measured ones, but small ones can be far off, and in four salts with nearly degenerate d orbitals Fe's Mössbauer splittings were mostly 1.6 to 3 times too large."}, "notes": ["The gradients are for atoms at rest. Vzz is the tensor's principal value of largest size. A coupling is the size of eQVzz/h, for the isotope's tabulated quadrupole moment Q (Stone, IAEA, INDC(NDS)-0833, 2021). A site's number counts its element's sites in the structure's order."], "caution": "Some of these results are doubtful; see the notes after them.", "structure": {"cell": {"a": 4.916, "b": 13.941, "c": 20.859}, "sites": [["Ba", "2a", 0, 0, 0], ["Ba", "4i", 0, 0, 0.3426], ["Ba", "4j", 0.5, 0, 0.1706], ["Sr", "4h", 0, 0.2368, 0.5], ["Sr", "8l", 0, 0.2519, 0.1663], ["Ca", "2d", 0.5, 0, 0.5]], "relaxed_in": "r²SCAN", "starting_structure": "a calculated one from the Alexandria database"}, "values": {"sites": {"Ba1": {"Vzz_1e21_V_per_m2": 3.2, "asymmetry": 0.79, "Vzz_axis": "along c", "isotope": "137Ba", "quadrupole_coupling_size_MHz": 18.3, "highest_NQR_line_MHz": 10.1}, "Ba2": {"Vzz_1e21_V_per_m2": -1.09, "asymmetry": 0.72, "Vzz_axis": "along a", "isotope": "137Ba", "quadrupole_coupling_size_MHz": 6.2, "highest_NQR_line_MHz": 3.36}, "Ba3": {"Vzz_1e21_V_per_m2": 2.68, "asymmetry": 0.0, "Vzz_axis": "along c", "isotope": "137Ba", "quadrupole_coupling_size_MHz": 15.3, "highest_NQR_line_MHz": 7.64}, "Sr1": {"Vzz_1e21_V_per_m2": 1.02, "asymmetry": 0.34, "isotope": "87Sr", "quadrupole_coupling_size_MHz": 7.54, "highest_NQR_line_MHz": 1.25}, "Sr2": {"Vzz_1e21_V_per_m2": -1.62, "asymmetry": 0.46, "isotope": "87Sr", "quadrupole_coupling_size_MHz": 12.0, "highest_NQR_line_MHz": 1.96}, "Ca": {"Vzz_1e21_V_per_m2": 0.68, "asymmetry": 0.93, "isotope": "43Ca", "quadrupole_coupling_size_MHz": 0.675, "highest_NQR_line_MHz": 0.131}}}, "ground_state": {"method": "r²SCAN", "program": "dft", "energy_above_hull_meV_per_atom": 9, "magnetic_order": "ferromagnetic", "kind_of_order_is_decided_in_this_method": false}, "notes_on_the_results": {"notes": ["The run for the nuclei lost most of the crystal's weak moments, so its values aren't those of the magnetic state.", "At Sr1, Sr2 and Ca, a coarser mesh of k-points may change the gradient by up to a quarter, or by 0.04 × 10²¹ V/m² where it is small.", "Where the asymmetry is near 1, Vzz's sign and axis say little.", "The remaining notes are on the crystal's structure and ground state.", "The crystal's relaxation moved far from the starting structure.", "The magnetic order is undecided, since no order with opposed spins was tried. DFT often gives a metal weak moments that the real one lacks, so this one's may not be real."]}, "run_times": {"this_property": ["r²SCAN single point with electric field gradients, 2 runs (12 atoms, spin-polarised): 2.9 min (144 k-points) and 6.0 min (320 k-points) on 16 vCPUs."]}}